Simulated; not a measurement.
{"material": "amorphous Hf₉₂Ge₈ oxide", "nominal_atomic_percent": {"Ge": 2.67, "Hf": 30.67, "O": 66.67}, "how_its_cells_were_made": "The learned potential PET-MAD-S 1.6 cooled 6 melts of about 100 atoms (starting temperature 4100 to 4400 K) at 91 to 97 K/ps, with its pressure corrected to DFT's, to 45% of their starting temperature, and then to 300 K in a few ps. VASP, in r²SCAN+rVV10 without spin, then relaxed each glass's atoms and volume at 0 K. Springs kept the hot anions from pairing. So fast a quench leaves more disorder than a real glass has, and the composition may really crystallise or unmix.", "cell": "Number 4 of 6. One cell's values scatter about the glass's.", "atoms_in_the_cell": {"Ge": 3, "Hf": 31, "O": 68}, "structure": {"method": "A learned potential's quench, last relaxed in r²SCAN+rVV10 by our DFT code.", "cubic_cell_side_angstrom": 10.701, "positions_angstrom": {"Ge": [[9.36, 10.03, 1.33], [1.38, 8.63, 2.03], [1.71, 2.85, 2.15]], "Hf": [[1.12, 1.07, 7.1], [4.36, 6.81, 5.38], [3.51, 2.24, 9.46], [1.47, 9.66, 9.78], [6.3, 4.53, 8.52], [1.55, 7.54, 6.95], [6.96, 4.6, 5.57], [10.05, 6.01, 5.01], [6.74, 7.82, 7.19], [2.58, 4.13, 7.01], [4.11, 9.72, 8.21], [5.34, 8.6, 2.21], [9.57, 1.58, 9.6], [9.88, 5.68, 1.75], [9.16, 3.06, 3.51], [7.86, 8.13, 4.07], [1.16, 4.74, 10.04], [9.84, 3.86, 7.34], [6.64, 0.02, 9.84], [6.73, 2.78, 1.19], [3.27, 10.15, 4.72], [6.82, 0.95, 3.91], [0.07, 0.27, 4.18], [3.85, 0.65, 1.31], [6.51, 5.9, 0.83], [9.35, 7.72, 9.86], [3.87, 6.65, 9.44], [3.45, 5.85, 2.06], [4.99, 1.66, 6.57], [4.5, 3.17, 3.73], [8.57, 0.17, 6.65]], "O": [[9.67, 1.81, 7.47], [7.69, 1.67, 10.44], [6.8, 3.12, 4.12], [8.28, 7.35, 8.33], [0.66, 4.07, 1.22], [0.97, 3.02, 6.43], [6.12, 9.16, 8.6], [6.28, 3.2, 6.88], [5.48, 1.69, 2.4], [2.28, 9.78, 1.04], [4.31, 3.96, 8.46], [5.92, 5.89, 6.88], [2.07, 9.66, 7.67], [3.11, 8.4, 9.69], [4.74, 7.08, 0.85], [9.49, 7.07, 3.2], [6.83, 0.8, 5.98], [5.35, 0.89, 8.5], [5.07, 1.98, 0.08], [10.08, 3.55, 9.4], [10.67, 8.79, 0.84], [2.96, 1.74, 2.9], [2.64, 5.86, 5.99], [1.34, 9.53, 3.51], [8.19, 9.35, 0.21], [10.5, 10.48, 6.1], [0.32, 8.25, 8.81], [4.82, 1.23, 4.6], [8.12, 9.01, 6.02], [10.61, 6.2, 10.52], [2.18, 5.95, 8.48], [2.88, 8.34, 5.46], [1.85, 0.73, 5.18], [4.09, 7.27, 3.32], [6.01, 7.97, 5.2], [8.05, 1.69, 2.34], [3.81, 3.23, 5.67], [9.01, 3.96, 5.37], [8.95, 1.24, 4.66], [4.44, 10.28, 6.35], [4.32, 7.66, 7.55], [5.31, 4.5, 1.88], [8.08, 6.4, 5.28], [1.63, 6.91, 2.05], [4.05, 9.97, 2.9], [8.36, 6.58, 0.57], [3.26, 0.21, 9.82], [0.23, 7.69, 5.55], [2.76, 4.18, 2.95], [2.97, 5.33, 0.14], [8.4, 0.02, 8.66], [9.36, 9.8, 3.06], [10.49, 4.72, 3.5], [0.29, 2.08, 3.08], [3.08, 1.59, 7.53], [6.74, 9.72, 3.3], [6.79, 7.21, 2.55], [8.08, 4.67, 7.64], [1.88, 3.34, 8.85], [6.89, 4.19, 10.41], [0.14, 5.53, 6.91], [5.88, 6.28, 9.52], [5.17, 5.08, 4.53], [5.44, 9.99, 0.67], [0.63, 0.65, 9.06], [2.43, 2.2, 0.58], [10.15, 0.71, 0.66], [8.34, 4.3, 2.0]]}}, "density": {"method": "The volume that VASP's r²SCAN+rVV10 gave after the learned potential's quench.", "known_error": "It was 4% from the measured density (root mean square) in 45 oxide glasses and dense films.", "g_per_cm3": 9.27}, "thermal_conductivity": {"method": "Calculated by the harmonic theory of Allen and Feldman, in r²SCAN+rVV10 without spin, by our plane-wave PAW DFT code. That relaxed the cell's atoms again at its volume, to 0.003 eV/Å, and found its force constants by perturbation theory, at 500 eV and Γ. They were interpolated to 4×4×4 wavevectors, with the long-ranged forces of the Born charges. A mode's diffusivity sums its couplings to the others by the heat flux, and we gave that sum's delta function a Gaussian's standard deviation of 1.1 meV, which is four spacings of the lower half of the modes. The modes have Bose–Einstein statistics, and the structure is frozen at every temperature. Anharmonicity, the long free paths of sound waves, any electrons' heat and a film's interfaces are left out.", "known_error": "It usually reads low, and it failed its check on films. For about 55 bulk oxide glasses at room temperature, it gave a median 0.8 of the measured value, and 0.65 to 1.1 for eight in ten. About a quarter of those were measured as diffusivities, which we multiplied by our own heat capacities. For 19 oxide and nitride films the median was 0.8 too, but that range was 0.5 to 1.6, and it predicted the changes between one laboratory's films no better than assuming none. In–Zn and In–Ga–Zn oxides read 0.45 to 0.75, and no oxide of Hf or Zr could be checked. Other temperatures are nearly unchecked, and the cold values can be much lower still, as Si₃N₄'s was at 100 K.", "at_300_k_w_per_m_k": 0.848, "along_x_y_and_z_at_300_k_w_per_m_k": [0.836, 0.818, 0.889], "by_temperature_w_per_m_k": {"100 K": 0.4, "150 K": 0.56, "200 K": 0.686, "250 K": 0.779, "300 K": 0.848, "400 K": 0.934, "500 K": 0.983, "600 K": 1.01}}, "dielectric_response": {"method": "Perturbation theory in r²SCAN+rVV10 by our DFT code, on a shifted 2×2×2 mesh, with the ions' part from the harmonic modes at Γ. One soft mode can dominate that part in a cell.", "known_error": "These weren't themselves checked against measurements. In 356 oxide cells both constants were a median 2% above those of a method in VASP, whose static constant erred by about 25% against measured oxides. That one was 1.6 to 1.8 times too high for five of nine films with much La or Zr, and only 0.4 to 0.6 of the four highest measured constants, those of Nb₂O₅, SrTa₂O₆, LaLuO₃ and a bismuth borate.", "electronic_dielectric_constant": 4.37, "static_dielectric_constant": 20.0, "mean_born_charges_e": {"Ge": 3.77, "Hf": 5.0, "O": -2.44}}, "run_times": ["r²SCAN+rVV10 relaxation, perturbation theory with a field and Allen–Feldman sums in our DFT code (102 atoms): 980 s on 16 vCPUs (AMD EPYC)."]}